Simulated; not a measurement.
{"formula": "VMnFeRu", "space_group": "F-43m", "property": "Mössbauer parameters", "of": {"nucleus": "99Ru"}, "method": {"name": "r²SCAN", "program": "dft", "known_error": "In our tests its isomer shifts missed 11 measured ones by 0.06 mm/s on average, of a range of 1.9."}, "notes": ["The parameters are for atoms at rest. Velocities are for the γ ray of 89.4 keV. The coupling is eQVzz, for the excited level's tabulated quadrupole moment Q of +231 mb (Stone, IAEA, INDC(NDS)-0833, 2021).", "The hyperfine field rests on the calculated magnetic order, leaves out its orbital and dipolar parts, which can be as large, and isn't given as a value. In our tests on two oxides, with parallel spins, it was 0.9 and 2.9 times the measured one.", "The isomer shift is against Ru metal, from the density at the nucleus by a straight line that is fitted to the measured shifts of 11 sites. Four of those are complex ions, which we calculated in salts of our own choice. We haven't compared this nucleus's calculated couplings with measured ones.", "The gradients are those of the magnetic state, whose order, uneven filling of the orbitals or slight distortion can give a site a gradient or an asymmetry that the structure's symmetry forbids.", "The remaining notes are on the crystal's structure and ground state.", "r²SCAN puts the magnetic metals Cr, Fe and Co too low in energy beside many of their compounds, so one that has been made can seem unstable, most of all where that element is among its competing phases.", "r²SCAN can give a metal moments that are too large, or that the real one lacks, and can choose the wrong order."], "caution": "The crystal's structure or ground state is in some doubt; see the notes after the results.", "values": {"sites": {"Ru": {"isomer_shift_mm_per_s": 0.14, "quadrupole_coupling_mm_per_s": -0.07, "Vzz_1e21_V_per_m2": -0.86, "asymmetry": 0, "Vzz_axis": "along ⟨111⟩ (along its bonds to Mn and V)", "contact_hyperfine_field_T": null}}}, "structure": {"cell": {"a": 5.906}, "sites": [["V", "4a", 0, 0, 0], ["Mn", "4b", 0.5, 0.5, 0.5], ["Fe", "4c", 0.25, 0.25, 0.25], ["Ru", "4d", 0.75, 0.75, 0.75]], "relaxed_in": "r²SCAN", "starting_structure": "a calculated one from the Alexandria database"}, "ground_state": {"method": "r²SCAN", "program": "dft", "energy_above_hull_meV_per_atom": 111, "magnetic_order": "antiferromagnetic"}, "notes_on_the_results": {"notes": ["At Ru the calculation gives a contact hyperfine field of size 15.1 T.", "By Löwdin's projections, Ru's d orbitals hold 7.47 electrons, and dxy + dx²−y² − (dxz + dyz)/2 − dz² is +0.04, with z along the axis of Vzz. These counts move charge from anions to cations, so they compare only between sites with like neighbours, and to about 0.03 electron. A positive imbalance makes Vzz more positive, but uneven p orbitals, which aren't counted, often outweigh it.", "The structure's symmetry would allow no gradient at Ru, but the magnetic order, or a distortion too slight to be shown, breaks that symmetry.", "The remaining notes are on the crystal's structure and ground state.", "In its magnetic order, a distortion strains the crystal by up to 1.2% and shifts atoms by up to 0.05 Å, which is averaged out in the structure that is given."]}, "run_times": {"this_property": ["r²SCAN single point with electric field gradients, 2 runs (8 atoms, spin-polarised): 56 s (2,025 k-points) and 3.1 min (4,000 k-points) on 16 vCPUs (Intel Xeon).", "r²SCAN single point (8 atoms, 864 k-points, spin-polarised): 1.9 min on 4 vCPUs (Intel Xeon).", "Together these used 72 vCPU-minutes."]}}